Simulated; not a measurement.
{"formula": "Sc8CoNi2", "space_group": "C2/m", "property": "surface energy and work function", "of": {"face": "(0 0 1)", "terminations": ["half a plane of Sc, with ScNi at 0.58 Å beneath it as cut", "half a plane of Sc, with Sc at 1.04 Å and Co at 1.21 Å beneath it as cut"]}, "method": {"name": "r²SCAN on a slab", "program": "dft", "known_error": "In our r²SCAN tests on four faces of Fe and Ni, work functions were 0.25 to 1.0 eV too low, and Fe's mean surface energy matched measurement; other magnets' are untested."}, "notes": ["The slab was started in the crystal's magnetic order, and no other was tried at the face.", "The surface stress is rough: in our test on one face of a metal, it went from 0.8 to 1.9 N/m with the mesh and the thickness.", "The moments are sizes, for each element's outermost atoms, however deep those lie. Each is within a sphere whose radius is about 0.4 of its atom's shortest bond, so a change in that bond at the face changes the value by that alone.", "The cut leaves half of one plane on each side, and a face that ends in a whole plane can have very different values.", "The slab's two sides differ, so its energy and stress are their means, and any pair of numbers is in the order of the terminations.", "The slab is bare and stoichiometric. A learned potential (PET-OMat) chose its cut and starting positions, from which r²SCAN relaxed it, with its middle held. A reconstruction may have been missed, and no other thickness was tried.", "The remaining notes are on the crystal's structure and ground state.", "r²SCAN puts the magnetic metals Cr, Fe and Co too low in energy beside many of their compounds, so one that has been made can seem unstable, most of all where that element is among its competing phases.", "r²SCAN can give a metal moments that are too large, or that the real one lacks, and can choose the wrong order."], "caution": "Some of these results are doubtful; see the notes after them.", "values": {"mean_surface_energy_J_per_m2": 1.52, "work_function_eV": [3.11, 2.89], "mean_tensile_surface_stress_averaged_over_directions_N_per_m": 1.6, "outer_atoms_move_out_from_slab_middle_A": [{"Sc": -0.06}, {"Sc": -0.23}], "moment_within_spheres_of_topmost_atoms_μB": [{"Co": 1.06}, {"Co": {"least": 0.01, "greatest": 0.8}}], "their_moment_within_spheres_in_the_crystal_μB": [{"Co": 1.08}, {"Co": 1.08}]}, "structure": {"cell": {"a": 15.629, "b": 4.671, "c": 6.19, "beta": 108.97}, "sites": [["Sc", "4i", 0.0968, 0, 0.4467], ["Sc", "4i", 0.1696, 0, 0.9714], ["Sc", "4i", 0.3036, 0, 0.6923], ["Sc", "4i", 0.4676, 0, 0.2068], ["Co", "2a", 0, 0, 0], ["Ni", "4i", 0.318, 0, 0.304]], "relaxed_in": "r²SCAN", "starting_structure": "a calculated one from the Alexandria database", "slab": {"atoms": 44, "thickness_A": 11.7, "surface_cell": {"a": 4.67, "b": 15.63, "gamma": 90.0}}}, "ground_state": {"method": "r²SCAN", "program": "dft", "energy_above_hull_meV_per_atom": 3, "magnetic_order": "ferrimagnetic", "kind_of_order_is_decided_in_this_method": false}, "notes_on_the_results": {"notes": ["Relaxing forms new Sc–Ni bonds of 2.67 Å in place of severed ones.", "It moves Co atoms by up to 1.1 Å, so the values are of a face that has rearranged, and may no longer end as it was cut.", "The cut breaks 30.1 Sc–Sc (3.05 to 3.53 Å), 9.6 Sc–Ni (2.55 to 2.93 Å) and 5.5 Sc–Co (2.69 to 2.79 Å) bonds per nm², for the two new faces together.", "Another cut of this face gives 1.48 J/m², as the mean of its two sides.", "The remaining notes are on the crystal's structure and ground state.", "The magnetic order is undecided, since the lowest states are too close to rank with confidence."]}, "run_times": {"this_property": ["The learned potential PET-OMat, first guess at the structure, which DFT may not use (11 atoms): 12 s on 4 vCPUs (AMD EPYC).", "The learned potential PET-OMat, screening and relaxations of candidate slabs, 4 runs (at most 96 atoms): from 44 s (1 face) to 5.7 min (15 faces) on 16 vCPUs, summing to 8.0 min.", "r²SCAN relaxation in a fixed cell, 5 runs (spin-polarised, cell with vacuum): from 5.5 min (22 atoms, 48 k-points, 5 steps) to 32 min (44 atoms, 24 k-points, 11 steps) on 16 vCPUs (Intel Xeon), summing to 62 min.", "r²SCAN single point, 8 runs (spin-polarised): from 3.6 min (22 atoms, 576 k-points) to 34 min (44 atoms, 48 k-points, cell with vacuum) on 16 vCPUs, summing to 89 min.", "r²SCAN single point (11 atoms, 1,008 k-points, spin-polarised): 12 s on one H100 GPU.", "r²SCAN single point (11 atoms, 972 k-points, spin-polarised): 4.7 min on 4 vCPUs (AMD EPYC 9R45).", "Together these used 43 vCPU-hours and 12 s of an H100.", "These runs were for 5 cuts of its faces together."]}}